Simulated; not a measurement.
{"formula": "Rb2NiOs3O12", "space_group": "C2", "property": "altermagnetism and spin splitting", "method": {"name": "r²SCAN", "program": "dft", "known_error": "Its classing of a given order agreed with a second analysis for all 137 antiferromagnets in our tests, so it is as sure as the calculated order and structure."}, "notes": ["These values belong to the calculated collinear order, which may well not be the real one, and another order would have others.", "The values leave out spin–orbit coupling.", "The remaining notes are on the crystal's structure and ground state.", "Without a U, r²SCAN can turn an insulating oxide or halide with moments into a metal.", "r²SCAN can give a metal moments that are too large, or that the real one lacks, and can choose the wrong order."], "caution": "The crystal's structure or ground state is in some doubt; see the notes after the results.", "values": {"is_altermagnet": false, "largest_spin_moment_within_a_sphere_μB": 1.39}, "structure": {"cell": {"a": 11.972, "b": 7.264, "c": 7.009, "beta": 123.06}, "sites": [["Rb", "4c", 0.1277, 0, 0.3897], ["Ni", "2a", 0, 0.4645, 0], ["Os", "2b", 0, 0.4977, 0.5], ["Os", "4c", 0.246, 0.7469, 0.0014], ["O", "4c", 0.0666, 0.4653, 0.3255], ["O", "4c", 0.118, 0.6871, 0.6761], ["O", "4c", 0.128, 0.6576, 0.0578], ["O", "4c", 0.1315, 0.2694, 0.0677], ["O", "4c", 0.1334, 0.3078, 0.693], ["O", "4c", 0.1794, 0.983, 0.9207]], "relaxed_in": "r²SCAN", "starting_structure": "a calculated one from the Alexandria database"}, "ground_state": {"method": "r²SCAN", "program": "dft", "energy_above_hull_meV_per_atom": 18, "magnetic_order": "antiferromagnetic", "kind_of_order_is_decided_in_this_method": false}, "notes_on_the_results": {"notes": ["In the calculated order, spins are opposed in 2/3 of the Ni–Ni pairs at 7.00 Å and in all at 7.24 Å. The real crystal's pattern can be another.", "It isn't an altermagnet, since a translation takes one spin's atoms to the other's, which makes the two spins' bands the same at every k-point. None of the orders that were searched is one.", "The remaining notes are on the crystal's structure and ground state.", "The crystal's relaxation began in space group R-3m with 18 atoms in the primitive cell, and didn't keep that symmetry.", "The magnetic order is undecided, since the orders that were compared may have ended in different structures or states.", "Against the structure on which the magnetic orders were first compared, the lowest one's relaxation strains the crystal by up to 1.5% and shifts atoms by up to 0.16 Å."]}}